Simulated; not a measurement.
{"formula": "MgAl5", "space_group": "P1", "property": "Bader charges", "method": {"name": "r²SCAN, with Bader's analysis of the density", "program": "our DFT code", "known_error": "In our tests on over 100 crystals, our DFT code's and VASP's mean charges of an element differed by 0.01 e in the median, and by about 0.3 e at most, in perchlorates, where our DFT code's match a calculation with all the electrons."}, "notes": ["Sites are numbered by element in the order of the structure's list, and are given only where an element's atoms differ by 0.05 e or more.", "A Bader charge is not an oxidation state: in a salt it's usually smaller, and in an alloy it also counts how the atoms share the space.", "Our own script averages the atoms' charges, and gives any maximum of the density on a bond between two like atoms of a non-metal or metalloid to those atoms.", "Electrons between the atoms, as in an electride, count as an atom's unless the density has a maximum there."], "values": {"mean_charges_e": {"Mg": 1.51, "Al": -0.3}, "charges_of_unlike_sites_e": {"Al1": -0.4, "Al2": -0.38, "Al3": -0.3, "Al4": -0.29, "Al5": -0.14}, "mean_basin_volumes_Å3": {"Mg": 6.1, "Al": 19.1}}, "structure": {"cell": {"a": 2.88, "b": 5.514, "c": 6.827, "alpha": 104.85, "beta": 91.24, "gamma": 103.57}, "sites": [["Mg", "1a", 0, 0, 0], ["Al", "1a", 0.2811, 0.5518, 0.0589], ["Al", "1a", 0.3349, 0.6706, 0.6613], ["Al", "1a", 0.6115, 0.2322, 0.7188], ["Al", "1a", 0.6721, 0.3445, 0.3428], ["Al", "1a", 0.9407, 0.8965, 0.3935]], "relaxed_in": "r²SCAN", "starting_structure": "a calculated one from the Alexandria database"}, "ground_state": {"method": "r²SCAN", "program": "our DFT code", "energy_above_hull_meV_per_atom": 62, "magnetic_order": "none"}, "run_times": {"this_property": ["Our DFT code, r²SCAN single point with Bader charges (6 atoms, 960 k-points): 11 s on 16 vCPUs (AMD EPYC)."]}}